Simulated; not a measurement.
{"material": "amorphous Tm₀.₉Hf₀.₁O₁.₅₅ on 4H-SiC", "family": "amorphous insulators on GaN and silicon carbide", "design": {"channel": "4H-SiC", "host": "Tm", "guest": "Hf", "share": 0.1, "nitrogen": 0}, "what": "one periodic stack of amorphous Tm₀.₉Hf₀.₁O₁.₅₅ and 4H-SiC(0001), with two interfaces", "formula": "Hf4Tm32C120H24O68Si120", "method": "Quenched from the melt with the learned potential PET-MAD, and partly relaxed in r²SCAN (our DFT code) with the channel's inner planes held. The barriers use this stack's line-up, HSE06 edges for the channel, and dielectric-dependent PBE0 edges for the vibrating glass. The channel is two mirrored halves, whose backs are capped with hydrogen and face each other across a gap.", "check_against_measurements": {"summary": "Barriers for holes were compared with 18 photoemission values from three groups, mostly of simple oxides on GaN. A change of insulator within one group's values was 0.63 eV off, against 1.03 eV for predicting no change, but among the metal oxides alone it was hardly better than predicting no change. Barriers for electrons failed the same check (1.6 eV off, no better than no change), and oxynitrides, the interface's own dipole and the other properties are unchecked.", "properties": {"barrier for holes": {"bar": "missed, with an error in a change of 0.63 eV, where 0.5 was allowed and predicting no change gives 1.03", "least_change_taken_as_resolved": "0.65 eV"}}, "failed": {"barrier for electrons": "an error in a change of 1.63 eV, against a bar of 0.50 and 1.60 for predicting no change"}}, "known_limit": "Against 12 measured cases on GaN and SiC, ten of this method's conduction edges were within about 0.8 eV, as often high as low. MgO's was about 3 eV too low, and that of an oxide of Al and Ti 1.5 eV too high. So a change in the barrier for electrons between insulators was no better than predicting none. Where our DFT code holds a lanthanide's 4f shell in the core, it uses pslibrary's PAW files with an added f projector. That projector was set by agreement with VASP, so a repeat in VASP isn't wholly independent.", "caveats": ["The learned potential treated Tm as Lu. DFT has Tm with its 4f shell in the core, so the edges leave out any 4f levels.", "By our own rule, a cell is partly crystallised if its cations' strongest Bragg peak is over half a perfect crystal's. Glassy ones have 0.15 to 0.4 of it, and some lie between.", "The hybrid's gaps of these glasses can miss those of real films by about 2 eV either way. Silica's is 9.9 eV against a measured 8.9 (Afanas'ev and Stesmans, 2000), and MgO's barriers on GaN are 2.3 eV for holes and 0.1 for electrons, against a measured 1.2 and 2.8 (Supardan and colleagues, 2019)."], "quench_ps": 13.8, "partly_crystallised": false, "strongest_bragg_peak_of_the_cations": 0.24, "barriers_ev": {"electrons": 0.314, "holes": 2.417}, "r2scan_gap_at_one_k_point_ev": 2.695, "largest_force_left_ev_angstrom": 0.067, "structure_from_learned_potential": {"lattice_angstrom": [[9.228, 5.328, 0.0], [-9.228, 5.328, 0.0], [0.0, 0.0, 44.415]], "sites_fractional": [["Si", 0.0018, 0.4992, 0.6179], ["Si", 0.1689, 0.8355, 0.6167], ["Si", 0.0033, 0.005, 0.6174], ["Si", 0.171, 0.3377, 0.6154], ["Si", 0.3379, 0.6676, 0.6189], ["Si", 0.3347, 0.1683, 0.618], ["Si", 0.5005, 0.5018, 0.6168], ["Si", 0.6694, 0.8354, 0.617], ["Si", 0.5027, 0.9999, 0.617], ["Si", 0.6646, 0.3354, 0.6174], ["Si", 0.8345, 0.6672, 0.6181], ["Si", 0.8363, 0.1725, 0.6155], ["C", 0.1695, 0.6677, 0.604], ["C", 0.3359, 0.0015, 0.6031], ["C", 0.169, 0.1687, 0.6028], ["C", 0.3365, 0.5036, 0.6023], ["C", 0.502, 0.8338, 0.6032], ["C", 0.4998, 0.3351, 0.603], ["C", 0.6693, 0.6679, 0.6033], ["C", 0.8358, 0.0032, 0.603], ["C", 0.6669, 0.1693, 0.603], ["C", 0.8343, 0.501, 0.6037], ["C", 0.0004, 0.8353, 0.6037], ["C", 0.0034, 0.3363, 0.6019], ["Si", 0.1674, 0.6667, 0.5609], ["Si", 0.3338, 0.0002, 0.5605], ["Si", 0.167, 0.1667, 0.5604], ["Si", 0.334, 0.501, 0.5602], ["Si", 0.4998, 0.833, 0.5606], ["Si", 0.4998, 0.3335, 0.5605], ["Si", 0.6671, 0.6666, 0.5605], ["Si", 0.8338, 0.0005, 0.5603], ["Si", 0.6663, 0.1671, 0.5603], ["Si", 0.8334, 0.5003, 0.5608], ["Si", 0.9997, 0.8335, 0.5607], ["Si", 0.0006, 0.3341, 0.5599], ["C", 0.1667, 0.5, 0.5463], ["C", 0.3333, 0.8333, 0.5463], ["C", 0.1667, 1.0, 0.5463], ["C", 0.3333, 0.3333, 0.5463], ["C", 0.5, 0.6667, 0.5463], ["C", 0.5, 0.1667, 0.5463], ["C", 0.6667, 0.5, 0.5463], ["C", 0.8333, 0.8333, 0.5463], ["C", 0.6667, 1.0, 0.5463], ["C", 0.8333, 0.3333, 0.5463], ["C", 0.0, 0.6667, 0.5463], ["C", 0.0, 0.1667, 0.5463], ["Si", 0.1667, 0.5, 0.5036], ["Si", 0.3333, 0.8333, 0.5036], ["Si", 0.1667, 1.0, 0.5036], ["Si", 0.3333, 0.3333, 0.5036], ["Si", 0.5, 0.6667, 0.5036], ["Si", 0.5, 0.1667, 0.5036], ["Si", 0.6667, 0.5, 0.5036], ["Si", 0.8333, 0.8333, 0.5036], ["Si", 0.6667, 1.0, 0.5036], ["Si", 0.8333, 0.3333, 0.5036], ["Si", 0.0, 0.6667, 0.5036], ["Si", 0.0, 0.1667, 0.5036], ["C", 0.1667, 0.6667, 0.4894], ["C", 0.3333, 0.0, 0.4894], ["C", 0.1667, 0.1667, 0.4894], ["C", 0.3333, 0.5, 0.4894], ["C", 0.5, 0.8333, 0.4894], ["C", 0.5, 0.3333, 0.4894], ["C", 0.6667, 0.6667, 0.4894], ["C", 0.8333, 0.0, 0.4894], ["C", 0.6667, 0.1667, 0.4894], ["C", 0.8333, 0.5, 0.4894], ["C", 0.0, 0.8333, 0.4894], ["C", 0.0, 0.3333, 0.4894], ["Si", 0.1667, 0.6667, 0.4469], ["Si", 0.3333, 0.0, 0.4469], ["Si", 0.1667, 0.1667, 0.4469], ["Si", 0.3333, 0.5, 0.4469], ["Si", 0.5, 0.8333, 0.4469], ["Si", 0.5, 0.3333, 0.4469], ["Si", 0.6667, 0.6667, 0.4469], ["Si", 0.8333, 0.0, 0.4469], ["Si", 0.6667, 0.1667, 0.4469], ["Si", 0.8333, 0.5, 0.4469], ["Si", 0.0, 0.8333, 0.4469], ["Si", 0.0, 0.3333, 0.4469], ["C", 1.0, 0.5, 0.4329], ["C", 0.1667, 0.8333, 0.4329], ["C", 0.0, 0.0, 0.4329], ["C", 0.1667, 0.3333, 0.4329], ["C", 0.3333, 0.6667, 0.4329], ["C", 0.3333, 0.1667, 0.4329], ["C", 0.5, 0.5, 0.4329], ["C", 0.6667, 0.8333, 0.4329], ["C", 0.5, 1.0, 0.4329], ["C", 0.6667, 0.3333, 0.4329], ["C", 0.8333, 0.6667, 0.4329], ["C", 0.8333, 0.1667, 0.4329], ["Si", 1.0, 0.5, 0.3902], ["Si", 0.1667, 0.8333, 0.3902], ["Si", 0.0, 0.0, 0.3902], ["Si", 0.1667, 0.3333, 0.3902], ["Si", 0.3333, 0.6667, 0.3902], ["Si", 0.3333, 0.1667, 0.3902], ["Si", 0.5, 0.5, 0.3902], ["Si", 0.6667, 0.8333, 0.3902], ["Si", 0.5, 1.0, 0.3902], ["Si", 0.6667, 0.3333, 0.3902], ["Si", 0.8333, 0.6667, 0.3902], ["Si", 0.8333, 0.1667, 0.3902], ["C", 0.1667, 0.6667, 0.376], ["C", 0.3333, 0.0, 0.376], ["C", 0.1667, 0.1667, 0.376], ["C", 0.3333, 0.5, 0.376], ["C", 0.5, 0.8333, 0.376], ["C", 0.5, 0.3333, 0.376], ["C", 0.6667, 0.6667, 0.376], ["C", 0.8333, 0.0, 0.376], ["C", 0.6667, 0.1667, 0.376], ["C", 0.8333, 0.5, 0.376], ["C", 0.0, 0.8333, 0.376], ["C", 0.0, 0.3333, 0.376], ["H", 0.1667, 0.6667, 0.352], ["H", 0.3333, 0.0, 0.352], ["H", 0.1667, 0.1667, 0.352], ["H", 0.3333, 0.5, 0.352], ["H", 0.5, 0.8333, 0.352], ["H", 0.5, 0.3333, 0.352], ["H", 0.6667, 0.6667, 0.352], ["H", 0.8333, 0.0, 0.352], ["H", 0.6667, 0.1667, 0.352], ["H", 0.8333, 0.5, 0.352], ["H", 0.0, 0.8333, 0.352], ["H", 0.0, 0.3333, 0.352], ["Si", 0.0047, 0.5055, 0.9998], ["Si", 0.1621, 0.8394, 0.9999], ["Si", 0.9902, 0.0007, 0.0003], ["Si", 0.1601, 0.3319, 0.9993], ["Si", 0.3327, 0.6666, 0.9999], ["Si", 0.329, 0.168, 0.9997], ["Si", 0.5007, 0.5034, 0.9987], ["Si", 0.6618, 0.8369, 0.9985], ["Si", 0.4874, 0.995, 0.0005], ["Si", 0.6716, 0.3375, 0.0004], ["Si", 0.8333, 0.6691, 0.0003], ["Si", 0.8257, 0.1665, 0.9995], ["C", 0.1685, 0.6729, 0.0137], ["C", 0.3275, 0.0029, 0.0148], ["C", 0.1622, 0.1671, 0.0136], ["C", 0.3309, 0.4983, 0.0132], ["C", 0.4965, 0.8328, 0.0143], ["C", 0.5, 0.3357, 0.0126], ["C", 0.665, 0.6697, 0.0131], ["C", 0.8264, 0.0013, 0.0143], ["C", 0.6595, 0.1649, 0.0137], ["C", 0.8362, 0.5037, 0.0144], ["C", 0.9962, 0.8362, 0.0144], ["C", 0.9957, 0.3337, 0.0136], ["Si", 0.1672, 0.6681, 0.0565], ["Si", 0.3322, 0.0005, 0.057], ["Si", 0.1659, 0.1668, 0.0565], ["Si", 0.333, 0.4995, 0.0563], ["Si", 0.4996, 0.8331, 0.0567], ["Si", 0.5, 0.3338, 0.0562], ["Si", 0.6662, 0.6673, 0.0562], ["Si", 0.8318, 0.0, 0.0566], ["Si", 0.6654, 0.1662, 0.0565], ["Si", 0.8341, 0.5007, 0.0568], ["Si", 0.9994, 0.8338, 0.0568], ["Si", 0.9992, 0.3332, 0.0564], ["C", 0.1667, 0.5, 0.0707], ["C", 0.3333, 0.8333, 0.0707], ["C", 0.1667, 1.0, 0.0707], ["C", 0.3333, 0.3333, 0.0707], ["C", 0.5, 0.6667, 0.0707], ["C", 0.5, 0.1667, 0.0707], ["C", 0.6667, 0.5, 0.0707], ["C", 0.8333, 0.8333, 0.0707], ["C", 0.6667, 1.0, 0.0707], ["C", 0.8333, 0.3333, 0.0707], ["C", 0.0, 0.6667, 0.0707], ["C", 0.0, 0.1667, 0.0707], ["Si", 0.1667, 0.5, 0.1134], ["Si", 0.3333, 0.8333, 0.1134], ["Si", 0.1667, 1.0, 0.1134], ["Si", 0.3333, 0.3333, 0.1134], ["Si", 0.5, 0.6667, 0.1134], ["Si", 0.5, 0.1667, 0.1134], ["Si", 0.6667, 0.5, 0.1134], ["Si", 0.8333, 0.8333, 0.1134], ["Si", 0.6667, 1.0, 0.1134], ["Si", 0.8333, 0.3333, 0.1134], ["Si", 0.0, 0.6667, 0.1134], ["Si", 0.0, 0.1667, 0.1134], ["C", 0.1667, 0.6667, 0.1276], ["C", 0.3333, 0.0, 0.1276], ["C", 0.1667, 0.1667, 0.1276], ["C", 0.3333, 0.5, 0.1276], ["C", 0.5, 0.8333, 0.1276], ["C", 0.5, 0.3333, 0.1276], ["C", 0.6667, 0.6667, 0.1276], ["C", 0.8333, 0.0, 0.1276], ["C", 0.6667, 0.1667, 0.1276], ["C", 0.8333, 0.5, 0.1276], ["C", 0.0, 0.8333, 0.1276], ["C", 0.0, 0.3333, 0.1276], ["Si", 0.1667, 0.6667, 0.1701], ["Si", 0.3333, 0.0, 0.1701], ["Si", 0.1667, 0.1667, 0.1701], ["Si", 0.3333, 0.5, 0.1701], ["Si", 0.5, 0.8333, 0.1701], ["Si", 0.5, 0.3333, 0.1701], ["Si", 0.6667, 0.6667, 0.1701], ["Si", 0.8333, 0.0, 0.1701], ["Si", 0.6667, 0.1667, 0.1701], ["Si", 0.8333, 0.5, 0.1701], ["Si", 0.0, 0.8333, 0.1701], ["Si", 0.0, 0.3333, 0.1701], ["C", 1.0, 0.5, 0.1841], ["C", 0.1667, 0.8333, 0.1841], ["C", 0.0, 0.0, 0.1841], ["C", 0.1667, 0.3333, 0.1841], ["C", 0.3333, 0.6667, 0.1841], ["C", 0.3333, 0.1667, 0.1841], ["C", 0.5, 0.5, 0.1841], ["C", 0.6667, 0.8333, 0.1841], ["C", 0.5, 1.0, 0.1841], ["C", 0.6667, 0.3333, 0.1841], ["C", 0.8333, 0.6667, 0.1841], ["C", 0.8333, 0.1667, 0.1841], ["Si", 1.0, 0.5, 0.2268], ["Si", 0.1667, 0.8333, 0.2268], ["Si", 0.0, 0.0, 0.2268], ["Si", 0.1667, 0.3333, 0.2268], ["Si", 0.3333, 0.6667, 0.2268], ["Si", 0.3333, 0.1667, 0.2268], ["Si", 0.5, 0.5, 0.2268], ["Si", 0.6667, 0.8333, 0.2268], ["Si", 0.5, 1.0, 0.2268], ["Si", 0.6667, 0.3333, 0.2268], ["Si", 0.8333, 0.6667, 0.2268], ["Si", 0.8333, 0.1667, 0.2268], ["C", 0.1667, 0.6667, 0.241], ["C", 0.3333, 0.0, 0.241], ["C", 0.1667, 0.1667, 0.241], ["C", 0.3333, 0.5, 0.241], ["C", 0.5, 0.8333, 0.241], ["C", 0.5, 0.3333, 0.241], ["C", 0.6667, 0.6667, 0.241], ["C", 0.8333, 0.0, 0.241], ["C", 0.6667, 0.1667, 0.241], ["C", 0.8333, 0.5, 0.241], ["C", 0.0, 0.8333, 0.241], ["C", 0.0, 0.3333, 0.241], ["H", 0.1667, 0.6667, 0.265], ["H", 0.3333, 0.0, 0.265], ["H", 0.1667, 0.1667, 0.265], ["H", 0.3333, 0.5, 0.265], ["H", 0.5, 0.8333, 0.265], ["H", 0.5, 0.3333, 0.265], ["H", 0.6667, 0.6667, 0.265], ["H", 0.8333, 0.0, 0.265], ["H", 0.6667, 0.1667, 0.265], ["H", 0.8333, 0.5, 0.265], ["H", 0.0, 0.8333, 0.265], ["H", 0.0, 0.3333, 0.265], ["O", 0.326, 0.4266, 0.854], ["O", 0.811, 0.1619, 0.9627], ["Tm", 0.3937, 0.7112, 0.8679], ["Tm", 0.0037, 0.0591, 0.8017], ["Hf", 0.5893, 0.6954, 0.7513], ["O", 0.974, 0.7388, 0.7817], ["O", 0.8354, 0.6672, 0.6561], ["Tm", 0.1066, 0.8783, 0.7454], ["O", 0.4958, 0.5004, 0.6539], ["O", 0.6933, 0.3515, 0.9636], ["O", 0.2352, 0.5782, 0.902], ["O", 0.7893, 0.0639, 0.9022], ["O", 0.7318, 0.8304, 0.783], ["O", 0.1318, 0.0634, 0.8416], ["O", 0.2298, 0.0159, 0.8912], ["O", 0.7941, 0.406, 0.7933], ["Tm", 0.0027, 0.1853, 0.681], ["O", 0.1516, 0.3297, 0.9619], ["O", 0.4357, 0.8702, 0.9023], ["O", 0.0634, 0.5419, 0.7649], ["Tm", 0.8736, 0.5214, 0.9334], ["O", 0.5935, 0.513, 0.8255], ["O", 0.8996, 0.8577, 0.9003], ["Tm", 0.5537, 0.8597, 0.69], ["O", 0.4046, 0.2861, 0.782], ["O", 0.5716, 0.8835, 0.8432], ["O", 0.111, 0.1859, 0.9051], ["Tm", 0.1281, 0.7107, 0.8094], ["O", 0.0651, 0.0438, 0.7572], ["O", 0.8521, 0.1295, 0.8077], ["Tm", 0.2794, 0.6785, 0.7477], ["Tm", 0.4216, 0.031, 0.872], ["O", 0.1415, 0.2907, 0.79], ["Tm", 0.3361, 0.0081, 0.6831], ["Tm", 0.7487, 0.9072, 0.8709], ["Tm", 0.5727, 0.3017, 0.8091], ["Tm", 0.9794, 0.36, 0.7968], ["O", 0.1059, 0.5139, 0.8293], ["O", 0.0241, 0.5182, 0.9633], ["O", 0.3935, 0.3603, 0.9059], ["O", 0.8005, 0.0229, 0.7006], ["O", 0.2669, 0.8495, 0.7735], ["O", 0.6756, 0.8355, 0.6535], ["O", 0.3512, 0.6618, 0.6557], ["Tm", 0.3174, 0.479, 0.9341], ["O", 0.6767, 0.5735, 0.7631], ["O", 0.4528, 0.2414, 0.854], ["Tm", 0.6405, 0.9625, 0.7991], ["O", 0.333, 0.1619, 0.6543], ["O", 0.1578, 0.8535, 0.9627], ["O", 0.9995, 0.4943, 0.6544], ["Tm", 0.6178, 0.0268, 0.932], ["O", 0.5059, 0.5081, 0.9609], ["Hf", 0.3322, 0.4788, 0.6851], ["Tm", 0.3552, 0.4301, 0.8059], ["O", 0.3996, 0.5933, 0.7747], ["O", 0.5286, 0.869, 0.7527], ["O", 0.299, 0.0749, 0.7273], ["Tm", 0.7183, 0.7201, 0.9324], ["O", 0.0541, 0.7128, 0.9044], ["Tm", 0.7164, 0.2236, 0.685], ["O", 0.4558, 0.9696, 0.9646], ["O", 0.3964, 0.6498, 0.7128], ["O", 0.221, 0.7903, 0.7123], ["Tm", 0.5564, 0.4895, 0.8725], ["O", 0.5801, 0.6954, 0.8892], ["O", 0.5513, 0.1021, 0.7947], ["O", 0.7819, 0.4194, 0.7107], ["O", 0.8716, 0.8666, 0.839], ["O", 0.8375, 0.6699, 0.9633], ["Tm", 0.0501, 0.5538, 0.8737], ["O", 0.5086, 0.9976, 0.6543], ["O", 0.6544, 0.7058, 0.7078], ["O", 0.2601, 0.8095, 0.8506], ["Tm", 0.7875, 0.6867, 0.8076], ["O", 0.8451, 0.1923, 0.6522], ["Tm", 0.2533, 0.7601, 0.9335], ["Tm", 0.642, 0.4945, 0.6884], ["O", 0.4383, 0.4021, 0.7104], ["O", 0.9191, 0.3899, 0.9033], ["Tm", 0.9607, 0.2381, 0.926], ["Tm", 0.4515, 0.0282, 0.7528], ["Tm", 0.037, 0.664, 0.6832], ["O", 0.3334, 0.6561, 0.9627], ["O", 0.0036, 0.0147, 0.6549], ["Tm", 0.2601, 0.2447, 0.7439], ["O", 0.6551, 0.3368, 0.6547], ["O", 0.3235, 0.1673, 0.9621], ["O", 0.9749, 0.001, 0.9638], ["O", 0.5385, 0.0591, 0.7081], ["Hf", 0.0316, 0.8569, 0.8684], ["Tm", 0.852, 0.5343, 0.7536], ["Tm", 0.1325, 0.0183, 0.9353], ["O", 0.177, 0.3447, 0.6524], ["Hf", 0.2507, 0.2217, 0.8716], ["O", 0.1609, 0.3318, 0.7116], ["Tm", 0.5186, 0.3046, 0.9347], ["Tm", 0.8455, 0.8489, 0.6859], ["O", 0.5509, 0.1603, 0.9084], ["O", 0.6554, 0.8401, 0.9614], ["O", 0.9602, 0.6734, 0.8441], ["O", 0.1664, 0.8385, 0.6539], ["O", 0.6896, 0.5143, 0.9105], ["O", 0.9378, 0.7438, 0.7146]]}, "structure_after_r2scan": {"lattice_angstrom": [[9.228, 5.328, 0.0], [-9.228, 5.328, 0.0], [0.0, 0.0, 44.415]], "sites_fractional": [["Si", 0.0016, 0.495, 0.6175], ["Si", 0.1683, 0.8324, 0.6165], ["Si", 0.0029, 0.0013, 0.6173], ["Si", 0.1709, 0.3345, 0.6153], ["Si", 0.3386, 0.6649, 0.6189], ["Si", 0.3346, 0.1652, 0.6183], ["Si", 0.5007, 0.4981, 0.6168], ["Si", 0.6699, 0.8319, 0.6168], ["Si", 0.5035, 0.9978, 0.6167], ["Si", 0.6651, 0.332, 0.6174], ["Si", 0.8342, 0.6636, 0.6179], ["Si", 0.8366, 0.1693, 0.6151], ["C", 0.1697, 0.6651, 0.6041], ["C", 0.3358, 0.9988, 0.6033], ["C", 0.1688, 0.1657, 0.603], ["C", 0.3367, 0.5007, 0.6025], ["C", 0.5025, 0.8315, 0.6033], ["C", 0.4999, 0.3318, 0.6031], ["C", 0.6689, 0.6646, 0.6033], ["C", 0.8357, 0.0001, 0.603], ["C", 0.6675, 0.1667, 0.6029], ["C", 0.8345, 0.498, 0.6037], ["C", 0.0003, 0.8323, 0.6037], ["C", 0.0038, 0.3331, 0.6017], ["Si", 0.1676, 0.6662, 0.5609], ["Si", 0.3338, 0.9999, 0.5606], ["Si", 0.167, 0.1662, 0.5605], ["Si", 0.334, 0.5005, 0.5603], ["Si", 0.5, 0.8326, 0.5606], ["Si", 0.4997, 0.3329, 0.5606], ["Si", 0.667, 0.666, 0.5606], ["Si", 0.8338, 1.0, 0.5604], ["Si", 0.6664, 0.1668, 0.5603], ["Si", 0.8333, 0.4997, 0.5608], ["Si", 0.9996, 0.833, 0.5606], ["Si", 0.0008, 0.3336, 0.5598], ["C", 0.1667, 0.5, 0.5463], ["C", 0.3333, 0.8333, 0.5463], ["C", 0.1667, 1.0, 0.5463], ["C", 0.3333, 0.3333, 0.5463], ["C", 0.5, 0.6667, 0.5463], ["C", 0.5, 0.1667, 0.5463], ["C", 0.6667, 0.5, 0.5463], ["C", 0.8333, 0.8333, 0.5463], ["C", 0.6667, 1.0, 0.5463], ["C", 0.8333, 0.3333, 0.5463], ["C", 0.0, 0.6667, 0.5463], ["C", 0.0, 0.1667, 0.5463], ["Si", 0.1667, 0.5, 0.5036], ["Si", 0.3333, 0.8333, 0.5036], ["Si", 0.1667, 1.0, 0.5036], ["Si", 0.3333, 0.3333, 0.5036], ["Si", 0.5, 0.6667, 0.5036], ["Si", 0.5, 0.1667, 0.5036], ["Si", 0.6667, 0.5, 0.5036], ["Si", 0.8333, 0.8333, 0.5036], ["Si", 0.6667, 1.0, 0.5036], ["Si", 0.8333, 0.3333, 0.5036], ["Si", 0.0, 0.6667, 0.5036], ["Si", 0.0, 0.1667, 0.5036], ["C", 0.1667, 0.6667, 0.4894], ["C", 0.3333, 0.0, 0.4894], ["C", 0.1667, 0.1667, 0.4894], ["C", 0.3333, 0.5, 0.4894], ["C", 0.5, 0.8333, 0.4894], ["C", 0.5, 0.3333, 0.4894], ["C", 0.6667, 0.6667, 0.4894], ["C", 0.8333, 0.0, 0.4894], ["C", 0.6667, 0.1667, 0.4894], ["C", 0.8333, 0.5, 0.4894], ["C", 0.0, 0.8333, 0.4894], ["C", 0.0, 0.3333, 0.4894], ["Si", 0.1667, 0.6667, 0.4469], ["Si", 0.3333, 0.0, 0.4469], ["Si", 0.1667, 0.1667, 0.4469], ["Si", 0.3333, 0.5, 0.4469], ["Si", 0.5, 0.8333, 0.4469], ["Si", 0.5, 0.3333, 0.4469], ["Si", 0.6667, 0.6667, 0.4469], ["Si", 0.8333, 0.0, 0.4469], ["Si", 0.6667, 0.1667, 0.4469], ["Si", 0.8333, 0.5, 0.4469], ["Si", 0.0, 0.8333, 0.4469], ["Si", 0.0, 0.3333, 0.4469], ["C", 1.0, 0.5, 0.4329], ["C", 0.1667, 0.8333, 0.4329], ["C", 0.0, 0.0, 0.4329], ["C", 0.1667, 0.3333, 0.4329], ["C", 0.3333, 0.6667, 0.4329], ["C", 0.3333, 0.1667, 0.4329], ["C", 0.5, 0.5, 0.4329], ["C", 0.6667, 0.8333, 0.4329], ["C", 0.5, 1.0, 0.4329], ["C", 0.6667, 0.3333, 0.4329], ["C", 0.8333, 0.6667, 0.4329], ["C", 0.8333, 0.1667, 0.4329], ["Si", 1.0, 0.5, 0.3902], ["Si", 0.1667, 0.8333, 0.3902], ["Si", 0.0, 0.0, 0.3902], ["Si", 0.1667, 0.3333, 0.3902], ["Si", 0.3333, 0.6667, 0.3902], ["Si", 0.3333, 0.1667, 0.3902], ["Si", 0.5, 0.5, 0.3902], ["Si", 0.6667, 0.8333, 0.3902], ["Si", 0.5, 1.0, 0.3902], ["Si", 0.6667, 0.3333, 0.3902], ["Si", 0.8333, 0.6667, 0.3902], ["Si", 0.8333, 0.1667, 0.3902], ["C", 0.1667, 0.6667, 0.376], ["C", 0.3333, 0.0, 0.376], ["C", 0.1667, 0.1667, 0.376], ["C", 0.3333, 0.5, 0.376], ["C", 0.5, 0.8333, 0.376], ["C", 0.5, 0.3333, 0.376], ["C", 0.6667, 0.6667, 0.376], ["C", 0.8333, 0.0, 0.376], ["C", 0.6667, 0.1667, 0.376], ["C", 0.8333, 0.5, 0.376], ["C", 0.0, 0.8333, 0.376], ["C", 0.0, 0.3333, 0.376], ["H", 0.1667, 0.6667, 0.352], ["H", 0.3333, 0.0, 0.352], ["H", 0.1667, 0.1667, 0.352], ["H", 0.3333, 0.5, 0.352], ["H", 0.5, 0.8333, 0.352], ["H", 0.5, 0.3333, 0.352], ["H", 0.6667, 0.6667, 0.352], ["H", 0.8333, 0.0, 0.352], ["H", 0.6667, 0.1667, 0.352], ["H", 0.8333, 0.5, 0.352], ["H", 0.0, 0.8333, 0.352], ["H", 0.0, 0.3333, 0.352], ["Si", 0.0058, 0.5049, 0.9998], ["Si", 0.1653, 0.8368, 0.0001], ["Si", 0.9912, 0.0007, 0.0003], ["Si", 0.1594, 0.3299, 0.9996], ["Si", 0.3343, 0.665, 0.9994], ["Si", 0.3255, 0.1642, 1.0], ["Si", 0.501, 0.5009, 0.9988], ["Si", 0.6629, 0.8344, 0.9989], ["Si", 0.4941, 0.0055, 0.0011], ["Si", 0.6714, 0.3358, 0.0012], ["Si", 0.8354, 0.6674, 0.0], ["Si", 0.8245, 0.1639, 0.9998], ["C", 0.1699, 0.6707, 0.0138], ["C", 0.3279, 0.0013, 0.0151], ["C", 0.1615, 0.1662, 0.0141], ["C", 0.3316, 0.4971, 0.0131], ["C", 0.4974, 0.8353, 0.0132], ["C", 0.4986, 0.3328, 0.0127], ["C", 0.6662, 0.6677, 0.013], ["C", 0.827, 0.9994, 0.0145], ["C", 0.6637, 0.1675, 0.0153], ["C", 0.8371, 0.503, 0.0144], ["C", 0.9982, 0.8355, 0.0138], ["C", 0.9956, 0.3326, 0.0134], ["Si", 0.1676, 0.6677, 0.0564], ["Si", 0.332, 0.0001, 0.057], ["Si", 0.1657, 0.1665, 0.0566], ["Si", 0.333, 0.4992, 0.0562], ["Si", 0.4996, 0.8336, 0.0562], ["Si", 0.4994, 0.333, 0.0562], ["Si", 0.6666, 0.667, 0.0561], ["Si", 0.8318, 0.9996, 0.0566], ["Si", 0.6665, 0.1667, 0.0571], ["Si", 0.8344, 0.5006, 0.0567], ["Si", 0.9998, 0.8338, 0.0565], ["Si", 0.9989, 0.3329, 0.0563], ["C", 0.1667, 0.5, 0.0707], ["C", 0.3333, 0.8333, 0.0707], ["C", 0.1667, 1.0, 0.0707], ["C", 0.3333, 0.3333, 0.0707], ["C", 0.5, 0.6667, 0.0707], ["C", 0.5, 0.1667, 0.0707], ["C", 0.6667, 0.5, 0.0707], ["C", 0.8333, 0.8333, 0.0707], ["C", 0.6667, 1.0, 0.0707], ["C", 0.8333, 0.3333, 0.0707], ["C", 0.0, 0.6667, 0.0707], ["C", 0.0, 0.1667, 0.0707], ["Si", 0.1667, 0.5, 0.1134], ["Si", 0.3333, 0.8333, 0.1134], ["Si", 0.1667, 1.0, 0.1134], ["Si", 0.3333, 0.3333, 0.1134], ["Si", 0.5, 0.6667, 0.1134], ["Si", 0.5, 0.1667, 0.1134], ["Si", 0.6667, 0.5, 0.1134], ["Si", 0.8333, 0.8333, 0.1134], ["Si", 0.6667, 1.0, 0.1134], ["Si", 0.8333, 0.3333, 0.1134], ["Si", 0.0, 0.6667, 0.1134], ["Si", 0.0, 0.1667, 0.1134], ["C", 0.1667, 0.6667, 0.1276], ["C", 0.3333, 0.0, 0.1276], ["C", 0.1667, 0.1667, 0.1276], ["C", 0.3333, 0.5, 0.1276], ["C", 0.5, 0.8333, 0.1276], ["C", 0.5, 0.3333, 0.1276], ["C", 0.6667, 0.6667, 0.1276], ["C", 0.8333, 0.0, 0.1276], ["C", 0.6667, 0.1667, 0.1276], ["C", 0.8333, 0.5, 0.1276], ["C", 0.0, 0.8333, 0.1276], ["C", 0.0, 0.3333, 0.1276], ["Si", 0.1667, 0.6667, 0.1701], ["Si", 0.3333, 0.0, 0.1701], ["Si", 0.1667, 0.1667, 0.1701], ["Si", 0.3333, 0.5, 0.1701], ["Si", 0.5, 0.8333, 0.1701], ["Si", 0.5, 0.3333, 0.1701], ["Si", 0.6667, 0.6667, 0.1701], ["Si", 0.8333, 0.0, 0.1701], ["Si", 0.6667, 0.1667, 0.1701], ["Si", 0.8333, 0.5, 0.1701], ["Si", 0.0, 0.8333, 0.1701], ["Si", 0.0, 0.3333, 0.1701], ["C", 1.0, 0.5, 0.1841], ["C", 0.1667, 0.8333, 0.1841], ["C", 0.0, 0.0, 0.1841], ["C", 0.1667, 0.3333, 0.1841], ["C", 0.3333, 0.6667, 0.1841], ["C", 0.3333, 0.1667, 0.1841], ["C", 0.5, 0.5, 0.1841], ["C", 0.6667, 0.8333, 0.1841], ["C", 0.5, 1.0, 0.1841], ["C", 0.6667, 0.3333, 0.1841], ["C", 0.8333, 0.6667, 0.1841], ["C", 0.8333, 0.1667, 0.1841], ["Si", 1.0, 0.5, 0.2268], ["Si", 0.1667, 0.8333, 0.2268], ["Si", 0.0, 0.0, 0.2268], ["Si", 0.1667, 0.3333, 0.2268], ["Si", 0.3333, 0.6667, 0.2268], ["Si", 0.3333, 0.1667, 0.2268], ["Si", 0.5, 0.5, 0.2268], ["Si", 0.6667, 0.8333, 0.2268], ["Si", 0.5, 1.0, 0.2268], ["Si", 0.6667, 0.3333, 0.2268], ["Si", 0.8333, 0.6667, 0.2268], ["Si", 0.8333, 0.1667, 0.2268], ["C", 0.1667, 0.6667, 0.241], ["C", 0.3333, 0.0, 0.241], ["C", 0.1667, 0.1667, 0.241], ["C", 0.3333, 0.5, 0.241], ["C", 0.5, 0.8333, 0.241], ["C", 0.5, 0.3333, 0.241], ["C", 0.6667, 0.6667, 0.241], ["C", 0.8333, 0.0, 0.241], ["C", 0.6667, 0.1667, 0.241], ["C", 0.8333, 0.5, 0.241], ["C", 0.0, 0.8333, 0.241], ["C", 0.0, 0.3333, 0.241], ["H", 0.1667, 0.6667, 0.265], ["H", 0.3333, 0.0, 0.265], ["H", 0.1667, 0.1667, 0.265], ["H", 0.3333, 0.5, 0.265], ["H", 0.5, 0.8333, 0.265], ["H", 0.5, 0.3333, 0.265], ["H", 0.6667, 0.6667, 0.265], ["H", 0.8333, 0.0, 0.265], ["H", 0.6667, 0.1667, 0.265], ["H", 0.8333, 0.5, 0.265], ["H", 0.0, 0.8333, 0.265], ["H", 0.0, 0.3333, 0.265], ["O", 0.3188, 0.3966, 0.8553], ["O", 0.8038, 0.1509, 0.9632], ["Tm", 0.3814, 0.6809, 0.8693], ["Tm", 0.9921, 0.0264, 0.801], ["Hf", 0.5841, 0.6758, 0.7518], ["O", 0.9698, 0.7223, 0.782], ["O", 0.8357, 0.6615, 0.656], ["Tm", 0.1001, 0.8564, 0.7452], ["O", 0.4976, 0.4942, 0.6541], ["O", 0.6898, 0.345, 0.9645], ["O", 0.2195, 0.5423, 0.902], ["O", 0.7816, 0.0297, 0.9048], ["O", 0.7255, 0.8083, 0.7846], ["O", 0.1253, 0.0351, 0.8413], ["O", 0.2237, 0.9862, 0.8914], ["O", 0.7931, 0.3943, 0.7944], ["Tm", 0.0014, 0.1788, 0.6805], ["O", 0.1477, 0.3232, 0.9622], ["O", 0.4139, 0.8336, 0.9045], ["O", 0.0573, 0.5213, 0.765], ["Tm", 0.8594, 0.4926, 0.9335], ["O", 0.5815, 0.4876, 0.8261], ["O", 0.8955, 0.8332, 0.9008], ["Tm", 0.5401, 0.8372, 0.6883], ["O", 0.3976, 0.2623, 0.7822], ["O", 0.5596, 0.872, 0.8464], ["O", 0.1061, 0.1618, 0.9047], ["Tm", 0.1162, 0.6807, 0.8091], ["O", 0.0567, 0.0224, 0.7558], ["O", 0.8466, 0.1041, 0.8093], ["Tm", 0.2744, 0.658, 0.7477], ["Tm", 0.4192, 0.9983, 0.8714], ["O", 0.1333, 0.2621, 0.7892], ["Tm", 0.3331, 0.9986, 0.6827], ["Tm", 0.7432, 0.8823, 0.8715], ["Tm", 0.568, 0.2811, 0.8092], ["Tm", 0.9719, 0.3324, 0.7956], ["O", 0.0989, 0.4822, 0.8285], ["O", 0.0285, 0.5233, 0.963], ["O", 0.3889, 0.3228, 0.9071], ["O", 0.7977, 0.017, 0.6999], ["O", 0.2594, 0.8276, 0.7742], ["O", 0.6761, 0.828, 0.6535], ["O", 0.3556, 0.6606, 0.6559], ["Tm", 0.3176, 0.4546, 0.934], ["O", 0.6711, 0.5533, 0.7634], ["O", 0.4488, 0.2127, 0.8539], ["Tm", 0.6321, 0.9388, 0.8008], ["O", 0.3325, 0.1567, 0.6547], ["O", 0.1662, 0.8457, 0.9626], ["O", 0.0002, 0.486, 0.654], ["Tm", 0.6034, 0.9829, 0.9334], ["O", 0.5073, 0.505, 0.961], ["Hf", 0.3325, 0.4643, 0.6849], ["Tm", 0.3452, 0.404, 0.8067], ["O", 0.3909, 0.5641, 0.7741], ["O", 0.519, 0.8449, 0.7552], ["O", 0.2941, 0.0579, 0.7274], ["Tm", 0.7056, 0.6934, 0.9334], ["O", 0.0357, 0.6768, 0.9033], ["Tm", 0.7039, 0.197, 0.6842], ["O", 0.4846, 0.024, 0.9651], ["O", 0.3925, 0.6332, 0.7127], ["O", 0.2153, 0.7729, 0.7124], ["Tm", 0.5469, 0.458, 0.8737], ["O", 0.5703, 0.6694, 0.8898], ["O", 0.5541, 0.0856, 0.7943], ["O", 0.7665, 0.3899, 0.7116], ["O", 0.865, 0.8396, 0.8395], ["O", 0.8415, 0.6627, 0.9629], ["Tm", 0.0345, 0.5174, 0.8728], ["O", 0.5107, 0.9968, 0.6542], ["O", 0.6507, 0.6954, 0.7083], ["O", 0.2453, 0.7729, 0.8513], ["Tm", 0.7802, 0.6575, 0.8084], ["O", 0.8451, 0.1857, 0.6518], ["Tm", 0.219, 0.715, 0.9332], ["Tm", 0.6436, 0.4815, 0.6881], ["O", 0.4379, 0.3885, 0.7103], ["O", 0.9074, 0.3596, 0.9042], ["Tm", 0.9539, 0.2087, 0.9273], ["Tm", 0.445, 0.0077, 0.7533], ["Tm", 0.0342, 0.6548, 0.6817], ["O", 0.3361, 0.6503, 0.9622], ["O", 0.0008, 0.0063, 0.655], ["Tm", 0.254, 0.2272, 0.7441], ["O", 0.6567, 0.3294, 0.6546], ["O", 0.3098, 0.1569, 0.9625], ["O", 0.9773, 0.0041, 0.9637], ["O", 0.5281, 0.0316, 0.7086], ["Hf", 0.0235, 0.8271, 0.8687], ["Tm", 0.8461, 0.5149, 0.7527], ["Tm", 0.1228, 0.995, 0.9353], ["O", 0.1763, 0.339, 0.6523], ["Hf", 0.2452, 0.1899, 0.8719], ["O", 0.1613, 0.3216, 0.7119], ["Tm", 0.5086, 0.2524, 0.9357], ["Tm", 0.8403, 0.8392, 0.6858], ["O", 0.5521, 0.1268, 0.9066], ["O", 0.6548, 0.8301, 0.9616], ["O", 0.9475, 0.6424, 0.8437], ["O", 0.165, 0.833, 0.6538], ["O", 0.6796, 0.4889, 0.9116], ["O", 0.9252, 0.7161, 0.7151]]}, "definitions": "The barrier for holes is the channel's valence edge less the insulator's, and that for electrons is the insulator's conduction edge less the channel's. By our own rule, the glass's valence edge passes over one filled level for every 20 anions, which in oxides usually puts it 0.2 to 0.7 eV under the highest, and with nitrogen can put it further. Its conduction edge passes over up to as many empty levels that are spread over fewer than ten atoms.", "run_times": ["r²SCAN and HSE06 on the channel's crystal in our DFT code (8 atoms): 8 s on 16 vCPUs (Intel Xeon).", "melt, quench and vibrations of the glass with PET-MAD, 6 runs (102 atoms): 2,178 to 2,396 s each on 4 vCPUs (AMD EPYC).", "r²SCAN relaxation of the glass in our DFT code, 6 runs (102 atoms): 205 to 801 s each on 16 vCPUs (Intel Xeon).", "levels of the glass in our DFT code, once with HSE06 and twice with dielectric-dependent PBE0, 6 runs (102 atoms): 375 to 832 s each on 16 vCPUs (Intel Xeon).", "melt and quench of the insulator on the channel with PET-MAD, 10 runs (272 atoms): 679 to 2,833 s each on 16 vCPUs (AMD EPYC, Intel Xeon).", "r²SCAN relaxation of the stack in our DFT code, 10 runs (368 atoms): 274 to 863 s each on 16 vCPUs (Intel Xeon)."]}